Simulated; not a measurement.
{"formula": "LaNiO2", "space_group": "P4/mmm", "property": "vacancy", "of": {"defect": "Ni vacancy", "charge": 0}, "method": {"name": "r²SCAN+U (U = 2.4 eV on Ni) supercell, relaxed in a fixed cell", "program": "dft", "known_error": ""}, "notes": ["It is in an antiferromagnetic supercell of 64 atoms that repeats every 10.4 Å.", "No start put an electron or a hole on a chosen atom, so a lower state in which one is trapped may have been missed.", "With a U, the energy of elemental Ni has a shift that is fitted to measured formation enthalpies.", "The remaining notes are on the crystal's structure and ground state.", "r²SCAN+U can choose the wrong magnetic order, or give one to a crystal that really has none."], "caution": "Some of these results are doubtful; see the notes after them.", "structure": {"cell": {"a": 3.984, "c": 3.339}, "sites": [["La", "1a", 0, 0, 0], ["Ni", "1d", 0.5, 0.5, 0.5], ["O", "2e", 0, 0.5, 0.5]], "relaxed_in": "r²SCAN+U (U = 2.4 eV on Ni)", "starting_structure": "a calculated one from the Materials Project"}, "values": {"formation_energy_with_its_atom_put_in_its_element_eV": -0.36, "the_same_with_no_atom_moved_eV": 0.18, "element_as": "Ni's fitted energy", "change_of_net_moment_muB": 1.5}, "ground_state": {"method": "r²SCAN+U", "program": "dft", "energy_above_hull_meV_per_atom": 230, "magnetic_order": "antiferromagnetic"}, "notes_on_the_results": {"notes": ["Since its energy is below zero, the perfect crystal would give up some Ni to the element.", "Relaxing moves the nearest atoms: 4 O by 0.06 Å outwards.", "A learned potential (PET-OMat) gave DFT its first guess. It finds the crystal itself ready to distort, which may be its own error, so it didn't look for other minima, and one may be lower.", "The remaining notes are on the crystal's structure and ground state.", "The lowest calculated mixture of competing phases rests on the fitted energy of Ni, with which that metal's compounds are usually off by 0.1 eV for each of its atoms, and seldom by over 0.3. Alloys and other metal-rich compounds of Ni are left out in r²SCAN+U, and one of them might lower the mixture.", "The crystal comes out as a metal with its U, which suits insulators: a U favours moments, and an order of charges or orbitals that would open a gap can be missed."]}, "run_times": {"this_property": ["The learned potential PET-OMat, relaxations of a supercell with a vacancy (63 atoms, 1 defect position): 52 s on 16 vCPUs (AMD EPYC).", "r²SCAN+U relaxation in a fixed cell, 2 runs (16 k-points, spin-polarised): 52 s (63 atoms, 4 steps) and 72 s (64 atoms, 5 steps) on 16 vCPUs (AMD EPYC).", "r²SCAN+U single point, 3 runs (spin-polarised): from 16 s (8 atoms, 1,536 k-points) to 3.0 min (63 atoms, 192 k-points) on 16 vCPUs (AMD EPYC), summing to 3.9 min.", "r²SCAN+U single point (8 atoms, 128 k-points, spin-polarised): 10 s on 4 vCPUs (AMD EPYC).", "Together these used 1.8 vCPU-hours.", "Its runs, timed or not, include those on the perfect crystal, but not any shared ones behind its element's energy."]}}